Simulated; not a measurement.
{"formula": "CaPt2InSi", "space_group": "P4/nmm", "property": "orbital make-up of the electronic states", "method": {"name": "r²SCAN, with Löwdin's projections of the states", "program": "our DFT code", "known_error": "In our tests on 61 crystals, our DFT code and VASP agreed within 0.05 eV on a centre and 1 point on a share nine times in ten, but another choice of orbitals often changes a share by 10 to 60% of itself, and typically moves a centre by 0.1 eV, or by 0.3 for an early metal's d and 0.7 for a metal's p."}, "notes": ["Our DFT code projects the states on free atoms' orbitals, made orthogonal by Löwdin's method, and our own script averages over energy, so counts and shares are approximate.", "A shell's centre is the mean energy of the middle 80% of its filled states, over all its element's atoms, and its marks are the means around their 10% and 90% points. Its count includes its share of the bonds, so a formally empty shell has one too.", "Energies are from the Fermi level, and states are counted down to −12 eV, or −17 for In 5s, In 5p and Si 3p. A shell may have gaps between its marks, so its centre is a mean and needn't be a level. Weight in a distant band can pull a mark far out, and the centre too.", "Densities of states are of both spins, and are converged to about 5%, except beside narrow peaks and in dips. Those at the Fermi level are averaged over about 0.1 eV, so beside a steep edge they take in its tail.", "The rest of the states lies in shells that aren't named, such as most elements' outer s, or in no orbital, as between the atoms. Most metals' empty p shells aren't projected on, so their neighbours' counts and shares take in part of that weight.", "The empty d shell of Ca is projected on for the shares, and not for the counts.", "The d shell of Ca is wide enough to take in part of the neighbours' states, so its weight at the Fermi level can be too high.", "These states are calculated without spin–orbit coupling, which would split In 5p and Pt 5d."], "values": {"filled_shells": {"Pt 5d": {"electrons_per_atom": 9.1, "centre_eV": -3.86, "lower_mark_eV": -5.8, "upper_mark_eV": -2.2}, "In 5s": {"electrons_per_atom": 1.2, "centre_eV": -6.05, "lower_mark_eV": -9.1, "upper_mark_eV": -1.4}, "In 5p": {"electrons_per_atom": 2.3, "centre_eV": -3.52, "lower_mark_eV": -7.6, "upper_mark_eV": -0.4}, "Si 3p": {"electrons_per_atom": 3.0, "centre_eV": -4.34, "lower_mark_eV": -6.7, "upper_mark_eV": -0.7}}, "states_at_the_fermi_level_per_eV_per_atom": 0.5, "mean_states_per_eV_per_atom_in_ranges_from_the_fermi_level": {"−1.5 to 0 eV": 0.39, "−0.3 to 0 eV": 0.46, "0 to 0.3 eV": 0.47, "0 to 1.5 eV": 0.4}, "shares_at_the_fermi_level_percent": {"Pt 5d": 25, "In 5p": 25, "Si 3p": 18, "Ca 3d": 16, "In 5s": 2, "the rest": 13}, "states_at_the_fermi_level_per_eV_per_atom_of_its_element": {"Ca 3d": 0.41, "Pt 5d": 0.32, "In 5s": 0.061, "In 5p": 0.62, "Si 3p": 0.44}}, "structure": {"origin_choice": 2, "cell": {"a": 4.282, "c": 10.632}, "sites": [["Ca", "2c", 0.25, 0.25, 0.2347], ["Pt", "2a", 0.75, 0.25, 0], ["Pt", "2c", 0.25, 0.25, 0.668], ["In", "2b", 0.75, 0.25, 0.5], ["Si", "2c", 0.25, 0.25, 0.8861]], "relaxed_in": "r²SCAN", "starting_structure": "a calculated one from the Open Quantum Materials Database"}, "ground_state": {"method": "r²SCAN", "program": "our DFT code", "energy_above_hull_meV_per_atom": 0, "magnetic_order": "none"}, "notes_on_the_results": {"notes": ["Within 1.5 eV of the Fermi level the density of states, per eV and atom and averaged over about 0.1 eV, is highest (0.50) at the Fermi level. Within 1.5 eV of the Fermi level it is lowest (0.23) at the lower end of that range."]}, "run_times": {"this_property": ["Our DFT code, r²SCAN single point with density of states, 2 runs (10 atoms, 256 k-points, 1,575-point k-mesh for the density of states): 16 to 17 s each on 16 vCPUs (AMD EPYC).", "Of these, the runs added for the analysis of the shells (methods run: r²SCAN) used 4.3 vCPU-minutes.", "Of these, the runs added for the analysis of the Fermi level (methods run: r²SCAN) used 4.5 vCPU-minutes.", "A calculation may also rest on runs that weren't added for it."]}}